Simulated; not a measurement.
{"formula": "CsRbPb2Bi2", "space_group": "Imm2", "property": "spin–orbit splittings at the band edges", "method": {"name": "r²SCAN with spin–orbit coupling", "program": "dft", "known_error": "In our tests on 11 semiconductors with no atom heavier than tellurium, r²SCAN's split-off energies were typically 5% under the measured ones (in Carrier and Wei, arXiv:cond-mat/0403409), while its gaps are usually too narrow, and its spin splittings have had only one test against measurement (Sakano et al., arXiv:1205.3005)."}, "notes": ["The bands, and so the gap, were made self-consistent with spin–orbit coupling, with no atom moved.", "Coordinates of k are in the reciprocal axes of the conventional cell.", "The remaining notes are on the crystal's structure and ground state.", "The ground state's two gaps alone don't show whether spin–orbit coupling has inverted the bands.", "Without spin–orbit coupling, the gap in r²SCAN+rVV10 of a compound of Pb, Bi or Po can be far wider than the real one, as it is in PbTe and Bi₂Te₃."], "caution": "Some of these results are doubtful; see the notes after them.", "structure": {"cell": {"a": 6.875, "b": 7.114, "c": 9.912}, "sites": [["Cs", "2a", 0, 0, 0], ["Rb", "2b", 0, 0.5, 0.2546], ["Pb", "4d", 0, 0.2207, 0.6087], ["Bi", "4c", 0.2219, 0, 0.3845]], "relaxed_in": "r²SCAN+rVV10", "starting_structure": "a calculated one, made by putting other elements into a structure from the Materials Project or the Crystallography Open Database and relaxing it with the learned potential PET-OMat"}, "values": {"r²SCAN_gap_without_the_coupling_eV": 0.29, "r²SCAN_gap_with_the_coupling_eV": 0.23, "valence_top_at": "near k = (0.13, 0.5, 0.5)", "conduction_bottom_at": "near k = (0.51, 0, 0.01)", "valence_spin_splitting_meV": 210, "valence_spin_splitting_coefficient_α_eV_Å": 1.1, "conduction_spin_splitting_meV": 130}, "ground_state": {"method": "r²SCAN+rVV10", "program": "dft", "energy_above_hull_meV_per_atom": 12, "magnetic_order": "none"}, "notes_on_the_results": {"notes": ["In so narrow a gap the coupling may have inverted the bands, which this calculation doesn't check.", "Without the coupling, neither edge is a threefold level that lies clear of the other bands, so no split-off energy is given.", "Spins at the valence edge: the band's two branches lie 215 meV apart. The edge lies 0.114 Å⁻¹ from the zone-boundary point k = (0, 0.5, 0.5), where time reversal makes them meet, and 49 meV higher than the band there. Near that point they part by 2αk, with a linear coefficient α of 1.08 eV Å along [1 0 0], 0.53 along [0 3 −1], and next to nothing at right angles to both. The spins keep mostly to one axis, roughly along [0 1 1]. Their component along it makes up 98% of their squared length, with each direction of k weighted by its splitting squared. The points that are equivalent to it, or nearly, have other axes, and over them all the share is 69%. Rashba's pattern makes up 48% of the spins' squared length, with the same weights.", "Spins at the conduction edge: the band's two branches lie 129 meV apart, with their spins along [0 1 0]. The edge is a valley away from the k-points at which time reversal makes them meet, so it has no linear coefficient. Of such points the band comes nearest to the edge at the zone-boundary point k = (0.5, 0, 0.5), 248 meV higher, near which its branches part by 2αk, with α of 1.02 eV Å roughly along [1 0 −3], 0.80 along [0 1 0], and next to nothing at right angles to both."]}, "run_times": {"this_property": ["r²SCAN single point, 2 runs (6 atoms): 9 s (48 k-points) and 20 s (180 k-points) on 4 vCPUs (Intel Xeon).", "r²SCAN single point with band energies, 2 runs (6 atoms, 5×5×5 k-mesh): 24 s (bands at 34 k-points) and 37 s (bands at 97 k-points) on 4 vCPUs (Intel Xeon).", "r²SCAN+SOC single point with band energies (6 atoms, 4×4×4 k-mesh, with a search for the band edges over many further k-points): 18 s on 16 vCPUs (AMD EPYC).", "Together these used 11 vCPU-minutes."]}}